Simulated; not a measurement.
{"film": "amorphous InGaZnO₄ of low density (4.75 g/cm³)", "defect": "one Cl in place of an O", "series": "Cl atoms in place of O in amorphous InGaZnO₄ of low density (4.75 g/cm³), from site to site", "method": "Plane-wave PAW DFT in our DFT code, at the one k-point (¼, ¼, ¼) and at the film's own fixed lattice. r²SCAN found the structures, with the middle of a smooth cutoff at 330 eV in the searches and then at 540 eV. HSE06, DD-PBE0 and HISS are single points at those structures, at 510 eV. DD-PBE0 has 1/ε∞ = 0.337 of exact exchange, by the film's calculated ε∞, and HISS is a double range-separated hybrid. An even number of electrons was relaxed without spin, and then tested for a lower magnetic state in r²SCAN, but not in the hybrids. \"HSE06, relaxed\" is no single point, but has each structure converged again in HSE06. At each charge DFT relaxed starting structures about the site. Where a first round of those gave a form of the wanted sort, with an even number of electrons, a learned potential proposed more. The lowest form of that sort was taken, which needn't be the lowest in the cell. Where hops were searched, it then settled, step by step, into any lower minimum that it reaches with its charge kept, either over less than 0.2 eV or, if that minimum is no hop away, by a way no higher than its lowest hop. The film wasn't annealed about it. At +1 it's the ion Cl⁻ at the chosen O's site, or within 2.5 Å of it. At −1, r²SCAN searched for a form that traps two further electrons on metals, of which one lies within 4.2 Å of that site or of the ion. Where there is none, or the level (+1/−1) lies over the conduction edge, it's a shallow donor as far as this search shows, and any such trap is at most metastable. Its starts had the ion at or beside its site, so that form and level are for an ion that has had no time to diffuse away. Parting into a neutral vacancy and a distant ion is often lower, and is estimated apart, where both were calculated. That adds the vacancy's formation energy to that of the added ion that is its cell's lowest in r²SCAN, with no interaction or barrier. Charge 0 wasn't searched, since all three traps of one electron that we tested gave it to the band in a larger cell. A formation energy has the Fermi level at the same method's conduction edge, counts Cl from ½Cl₂ and O from ½O₂ at rest, and has Kumagai and Oba's correction for a charge's images. A level (q/q′) is the Fermi level at which those charges' lowest forms tie. Unless they say otherwise, levels are counted from the same method's conduction edge in the perfect cell, with its atoms at rest, so a positive one is in the band. The valence edge is that cell's highest filled level, and a level under it means that the holes would rather be in the band. Two charges' forms may lie at different places, and what is calculated from both then includes the energy of that move. The edges are from a 2×2×2 mesh through Γ. Electrons that spread over more than a quarter of the atoms are the band's, and give no value. Atoms' charges and spins, lengths and harmonic wavenumbers are r²SCAN's, the last with all but the defect's own atoms held. A free energy adds the ideal gases, those atoms' modes and an O₂'s spin states, less the chosen O's three modes for each O of the film that those atoms include or replace, and no other change in the film's vibrations or edges. To see whether the glass itself had relaxed, each of r²SCAN's forms was undone and relaxed, which can miss a gain. A form one hop away wasn't, and may include one. It's the end of a hop that was recorded, and others may end lower. In, Ga and Zn count as bonded to O, F or N within 2.65, 2.35 and 2.5 Å, and to Cl within 0.35 more. Two anions are bonded within 2.1 Å, or 2.3 with Cl. A metal's count of O leaves out an added O₂. Its bond to O is broken or made if it passes that length by 0.15 Å on both sides. Coordinates are in Å from the middle of the defect's anions, or from the O that has most of a lone hole, as are a form's distances to the chosen site and to other forms. The film's change leaves out any atom that is added or taken out, with its bonds.", "film's_making": "The film is modelled by 8 cubic, periodic and stoichiometric cells of 168 atoms, with no surface and no hydrogen of their own. A learned potential cooled each from a melt, at 10 K/ps from 1,900 to 700 K, in a swollen box that it then released, which left it less dense, with wider voids. r²SCAN relaxed the cells to zero pressure, though a cube keeps a shear stress of about 1 GPa, and aged them: it put a vacancy (neutral, and +2) or a proton at each O, or a hydride beside each metal atom, relaxed, undid that and relaxed again, and kept any form that was over 0.04 eV lower with no O–O or metal–metal bond. A wider search can still find lower ones. A sputtered or ALD film isn't made so, and its structure may differ.", "known_errors": "At 30 sites of ten such defects in three compositions, r²SCAN's search was repeated with up to twice the starts and other random shakes. Of their 55 forms, 51 kept their energy within 0.05 eV. The other four differed by 0.3 to 0.5 eV (20 to 35% of r²SCAN's mean gap), two each way, so a search can miss a lower form. The two that fell were among the five traps beside F or Cl, so the level (+1/−1) may well be too high, there by 0.15 eV. In cells four times as large, relaxed again in r²SCAN at the lower cutoff and with no new search, 55 formation energies moved by 0.13 eV, and 39 levels by 0.12 (root mean squares; both about 9% of that gap). Those of charged added O, of two holes and of two trapped electrons moved by up to 0.5. At the same structures, 16 r²SCAN levels differed in VASP by 0.04 eV, and 47 formation energies by 0.08 (root mean squares; 3 and 6% of that gap). At 15 sites this defect's formation energy at +1 was higher there, by 0.13 eV (9%) on average, for a reason that we haven't traced. From each method's conduction edge, 27 two-electron levels of added O, and of N, F or Cl in an O's place, lay on average 0.60 eV higher in r²SCAN than in the RPA with G₀W₀'s edge, and 0.42 higher in HSE06 (20 and 14% of G₀W₀'s gap). DD-PBE0's and HISS's differed from the RPA's by 2 and 4% of it (root mean squares).", "lab_check": "No energy or level of this defect in an amorphous film was compared with a measurement, so those and their trends with composition are unchecked. In crystals, the enthalpies of making ZnCl₂, GaCl₃ and InCl₃ from their metals' oxides and Cl₂, with O₂ given off, were compared with measured ones, at 298 K and with r²SCAN's harmonic modes. HSE06's were 0.06 eV off for each Cl (a root mean square; 25% of these small enthalpies), within our bar of 0.2 eV, r²SCAN's 28%, DD-PBE0's 24% and HISS's 9%. HSE06's changes between metals were off by 12% of the measured changes, within our bar of 50%. None has dispersion, which would lower these open crystals, so errors may cancel there. HSE06's gap of amorphous InGaZnO₄ is 21% under measured ones, and DD-PBE0's and HISS's are 8 to 9% over.", "cell": {"atoms": "In24 Ga24 Zn24 O96", "side_Å": 13.77, "film's_density_g/cm³": 4.75}, "site": "cell 5, site 150 (In2Ga), an O that was chosen at random, apart from its cell's others", "that_O_in_the_perfect_film": {"its_metals_(and_how_many_O_each_has)": "Ga at 1.82 Å (4 O), In at 2.06 Å (5 O), In at 2.11 Å (5 O)", "Bader_charge_e": -1.29, "electron's_potential_energy_over_the_mean_at_O_eV": 0.25, "atoms_within_3.5_Å_of_it_xyz": "O 0.00 0.00 0.00; Ga -0.47 0.91 -1.50; In -0.46 -1.75 0.98; In 2.01 -0.41 -0.47; O 0.84 -0.01 -2.54; O 1.73 -1.84 1.10; O -1.20 -0.61 2.59; O -1.14 2.42 1.26; O 0.29 2.58 -1.44; O -2.24 0.92 -1.88; O 2.93 1.35 -0.17; Ga -1.51 1.18 2.63; O -1.59 -2.85 -0.42"}, "cell's_gap_eV": {"r²SCAN": 1.6, "HSE06": 2.72, "DD-PBE0": 4.27, "HISS": 3.61, "HSE06, relaxed": 2.77}, "calculated_static_permittivity_in_the_correction": 8.0, "charges": [{"charge": "+1", "starting_structures": "25, of which 1 went to another place or bonding", "it_is": "a chloride ion", "its_anions": [{"atom": "Cl", "its_metals_(and_how_many_O_each_has)": "In at 2.43 Å (4 O), Ga at 2.55 Å (4 O), In at 2.60 Å (4 O)", "Bader_charge_e": -0.62}], "from_the_chosen_site_Å": 0.59, "film's_change": {"furthest_move": "Ga by 0.92 Å", "move_over_0.5_Å": "1 Ga and 1 O", "bonds_broken": "1 Zn–O", "bonds_made": "1 Ga–O"}, "atoms_within_3.5_Å_xyz": "Cl 0.00 0.00 0.00; In -0.06 -2.19 1.06; Ga 0.05 0.91 -2.38; In 2.42 -0.71 -0.61; O -0.55 2.26 1.56; O -1.73 0.62 -2.22; O 0.79 2.34 -1.52; O -0.64 -0.95 2.68; O 1.41 -0.40 -2.56; Ga -0.99 0.85 2.75; O 2.08 -2.12 0.98; O -1.11 -3.23 -0.41; O 3.31 1.03 -0.20", "its_own_atoms'_wavenumbers_cm⁻¹": [318, 232, 140], "formation_energy_eV": {"r²SCAN": 1.94, "HSE06": 2.21, "DD-PBE0": 2.77, "HISS": 2.56, "HSE06, relaxed": 2.25}, "of_which_the_images'_correction_in_r²SCAN_eV": 0.12, "to_add_for_a_free_energy_eV": {"against": "1 bar of Cl₂ and 0.2 bar of O₂", "100 °C": -0.04}}, {"charge": "−1", "starting_structures": "43, of which 26 shared their charge with a band, or had no bond to hold it", "it_is": "a chloride ion, with two electrons trapped near it", "its_anions": [{"atom": "Cl", "its_metals_(and_how_many_O_each_has)": "Zn at 2.31 Å (4 O), In at 2.76 Å (5 O)", "Bader_charge_e": -0.68}], "trapped_electrons": {"of_the_highest_filled_level": "Ga with 3 O has 22% (and gains 0.74 e), In with 4 O has 14% (and gains 0.42 e)", "closest_of_those_metals": "Ga–In at 2.80 Å, against 3.64 in the perfect film"}, "from_the_chosen_site_Å": 4.47, "film's_change": {"furthest_move": "O by 0.63 Å", "move_over_0.5_Å": "1 O and 1 Zn", "bonds_broken": "2 Zn–O", "bonds_made": "1 In–O"}, "atoms_within_3.5_Å_xyz": "Cl 0.00 0.00 0.00; Zn -1.11 -1.89 -0.73; In 0.96 -1.87 1.79; O -0.91 -2.65 1.17; O 2.60 -0.47 1.52; O -1.37 -0.93 -2.64; O -0.76 3.10 -0.30", "its_own_atoms'_wavenumbers_cm⁻¹": [234, 165, 79], "trapped_electrons'_Kohn–Sham_level_from_the_conduction_edge_eV": {"r²SCAN": -0.63, "HSE06": -1.25, "DD-PBE0": -2.54, "HISS": -1.74, "HSE06, relaxed": -1.3}, "formation_energy_eV": {"r²SCAN": 2.1, "HSE06": 2.08, "DD-PBE0": 1.58, "HISS": 2.08, "HSE06, relaxed": 2.04}, "of_which_the_images'_correction_in_r²SCAN_eV": 0.15, "to_add_for_a_free_energy_eV": {"against": "1 bar of Cl₂ and 0.2 bar of O₂"}}], "between_the_charges'_forms_in_r²SCAN_Å": {"+1 and −1": 4.8}, "levels_from_the_conduction_edge_eV": {"(+1/−1)": {"r²SCAN": 0.08, "HSE06": -0.07, "DD-PBE0": -0.59, "HISS": -0.24, "HSE06, relaxed": -0.11}}, "stablest_of_these_charges_at_the_conduction_edge,_before_any_hop": {"r²SCAN": "+1", "HSE06": "−1", "DD-PBE0": "−1", "HISS": "−1", "HSE06, relaxed": "−1"}, "those_methods_agree_on_it": false, "formation_energy_of_this_site's_bare_vacancy,_before_any_settling_elsewhere,_by_charge_eV": {"+2": {"r²SCAN": 3.66, "HSE06": 3.87, "DD-PBE0": 5.17, "HISS": 4.7, "HSE06, relaxed": 3.93}, "0": {"r²SCAN": 3.46, "HSE06": 3.32, "DD-PBE0": 3.56, "HISS": 3.87, "HSE06, relaxed": 3.32}}, "energy_of_filling_it_from_½Cl₂,_with_electrons_at_the_conduction_edge_eV": {"from charge 0 to +1": {"r²SCAN": -1.52, "HSE06": -1.11, "DD-PBE0": -0.79, "HISS": -1.3, "HSE06, relaxed": -1.07}, "from charge +2 to +1": {"r²SCAN": -1.72, "HSE06": -1.66, "DD-PBE0": -2.39, "HISS": -2.14, "HSE06, relaxed": -1.67}}, "if_it_parts_into_that_vacancy_and_a_distant_ion": {"added_ions_compared_in_this_cell": 1, "formation_energy_of_the_lowest_at_−1_eV": {"r²SCAN": -1.9, "HSE06": -1.91, "DD-PBE0": -2.59, "HISS": -2.34, "HSE06, relaxed": -1.95}, "its_sum_with_the_neutral_vacancy's_eV": {"r²SCAN": 1.55, "HSE06": 1.4, "DD-PBE0": 0.98, "HISS": 1.53, "HSE06, relaxed": 1.37}, "that_sum_over_the_searched_form_at_−1_eV": {"r²SCAN": -0.54, "HSE06": -0.67, "DD-PBE0": -0.61, "HISS": -0.56, "HSE06, relaxed": -0.67}, "level_(+1/−1)_with_that_sum,_from_the_conduction_edge_eV": {"r²SCAN": -0.19, "HSE06": -0.4, "DD-PBE0": -0.9, "HISS": -0.52, "HSE06, relaxed": -0.44}}, "notes": ["At charge −1 the ion lies 4.5 Å from its site, so that form may be better seen as an added ion near a neutral vacancy.", "At charge +1, r²SCAN's search also reached a form that is 0.19 eV lower, but isn't counted, as it has another place or bonding.", "In r²SCAN it's a shallow donor here, unless the ion can leave its site behind, and this form at −1 is at most metastable."], "note_on_the_runs": "A run of rough relaxations has up to four, with the time of all and the steps of the longest.", "run_times": ["rough r²SCAN relaxations of a search, in our DFT code, 29 runs (168 atoms): 141 to 3,449 s each on 4 vCPUs (AMD EPYC, Intel Xeon).", "relaxations with a learned potential, and not DFT (168 atoms): 6 s on one shared H100.", "r²SCAN relaxation and single point, in our DFT code, 3 runs (168 atoms): 197 to 776 s each on 8 vCPUs (AMD EPYC, Intel Xeon).", "single points in HSE06, DD-PBE0, HISS, with the search for lower states, in our DFT code, 2 runs (168 atoms): 70 to 71 s each on one H100.", "HSE06 relaxation and single point, in our DFT code, 2 runs (168 atoms): 36 to 38 s each on one H100.", "r²SCAN force constants by finite differences, in our DFT code, 3 runs (168 atoms): 226 to 321 s each on 8 vCPUs (AMD EPYC, Intel Xeon).", "the molecule Cl₂ in each method, with its modes, in our DFT code (2 atoms): 190 s on 8 vCPUs (Intel Xeon).", "the molecule O₂ in each method, in our DFT code (2 atoms): 75 s on one H200.", "rough r²SCAN relaxations of a search, in our DFT code (168 atoms): 52 s on 8 vCPUs (AMD EPYC).", "single points in HSE06, DD-PBE0, HISS, with the search for lower states, in our DFT code (168 atoms): 49 s on one H200.", "HSE06 relaxation and single point, in our DFT code (168 atoms): 31 s on one H200.", "single points in r²SCAN, HSE06, DD-PBE0, HISS, with the search for lower states, in our DFT code (168 atoms): 198 s on one H200.", "single points in HSE06, with the search for lower states, in our DFT code (168 atoms): 40 s on one H200."]}